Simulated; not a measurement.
{"series": "Loss of NH3 from MBr3(NH3) as a neutral molecule, in the gas", "what_changes": "the central atom, M", "about": "These values are gathered from the members' own records, and the series may have further members that aren't given here. A pair of members is compared in the methods that have both. The methods disagree on it if two put it in opposite orders, each by more than any stated margin, and it's otherwise too close to tell if one is within that margin. Signs are counted likewise. A percentage is null where the mean size is within the margin. Agreement between methods doesn't show that they're right.", "quantities": [{"quantity": "the reaction's enthalpy at 298 K, in kJ/mol", "methods_and_checks": ["Single points, in Gaussian bases, on PBE0-D3(BJ) structures, with shared vibrational and spin–orbit terms. CCSD(T) is in a triple-zeta basis, with MP2's correction to quadruple zeta. A member may never have been made. The check that follows covers only the members that are marked as within it. On 25 measured binding enthalpies of neutral ligands (mostly CO on transition metals, and amines and ethers on group 13), ωB97M-V is off by a mean of 13 kJ/mol (12%), and misses the marks that were set beforehand."], "members": [{"member": "BBr3(NH3)", "note": "It's within the check.", "ωB97M-V": 112.3, "PBE0-D3(BJ)": 116.0, "r²SCAN-D4": 106.9, "ωB97M(2)": 113.2, "CCSD(T)": 111.3}, {"member": "AlBr3(NH3)", "note": "It's within the check.", "ωB97M-V": 150.5, "PBE0-D3(BJ)": 152.6, "r²SCAN-D4": 151.4, "ωB97M(2)": 151.1, "CCSD(T)": 151.0}, {"member": "GaBr3(NH3)", "note": "It's within the check.", "ωB97M-V": 118.6, "PBE0-D3(BJ)": 119.3, "r²SCAN-D4": 120.0, "ωB97M(2)": 121.1, "CCSD(T)": 120.8}, {"member": "InBr3(NH3)", "note": "It's within the check.", "ωB97M-V": 112.4, "PBE0-D3(BJ)": 110.7, "r²SCAN-D4": 112.3, "ωB97M(2)": 114.0, "CCSD(T)": 111.9}], "agreement": {"margin": 4.0, "all methods": {"on_each_member's_sign": {"agree": 4, "disagree": 0}, "on_each_pair's_order": {"agree": 4, "disagree": 1, "too_close_to_tell": 1}}, "PBE0-D3(BJ) against ωB97M-V": {"on_each_member's_sign": {"agree": 4, "disagree": 0}, "on_each_pair's_order": {"agree": 4, "disagree": 0, "too_close_to_tell": 2}, "mean_difference": 1.2, "mean_absolute_difference_as_percent_of_the_mean_size": 1.7, "mean_absolute_difference_in_changes_between_members_as_percent_of_their_mean_size": 14.6}, "r²SCAN-D4 against ωB97M-V": {"on_each_member's_sign": {"agree": 4, "disagree": 0}, "on_each_pair's_order": {"agree": 5, "disagree": 0, "too_close_to_tell": 1}, "mean_difference": -0.8, "mean_absolute_difference_as_percent_of_the_mean_size": 1.6, "mean_absolute_difference_in_changes_between_members_as_percent_of_their_mean_size": 17.7}, "ωB97M(2) against ωB97M-V": {"on_each_member's_sign": {"agree": 4, "disagree": 0}, "on_each_pair's_order": {"agree": 5, "disagree": 0, "too_close_to_tell": 1}, "mean_difference": 1.4, "mean_absolute_difference_as_percent_of_the_mean_size": 1.1, "mean_absolute_difference_in_changes_between_members_as_percent_of_their_mean_size": 5.3}, "CCSD(T) against ωB97M-V": {"on_each_member's_sign": {"agree": 4, "disagree": 0}, "on_each_pair's_order": {"agree": 5, "disagree": 0, "too_close_to_tell": 1}, "mean_difference": 0.3, "mean_absolute_difference_as_percent_of_the_mean_size": 0.9, "mean_absolute_difference_in_changes_between_members_as_percent_of_their_mean_size": 8.8}}}, {"quantity": "the length of the bond that breaks, in Å", "methods_and_checks": ["Relaxed in PBE0-D3(BJ), in the DFT code. On 33 measured gas-phase bond lengths, PBE0-D3(BJ) is off by a mean of 0.009 Å (0.5%), and passes the marks that were set beforehand."], "members": [{"member": "BBr3(NH3)", "PBE0-D3(BJ)": 1.6}, {"member": "AlBr3(NH3)", "PBE0-D3(BJ)": 1.997}, {"member": "GaBr3(NH3)", "PBE0-D3(BJ)": 2.066}, {"member": "InBr3(NH3)", "PBE0-D3(BJ)": 2.295}]}]}